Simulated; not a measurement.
{"formula": "Ca6GeO8", "space_group": "Fm-3m", "property": "shifts of the vibrations at Γ with pressure", "method": {"name": "harmonic modes at Γ, from force constants by perturbation theory in r²SCAN, in cells with 2% less and more volume, with the shape and atoms relaxed", "program": "The DFT code, with our own scripts for the modes and their slopes", "known_error": "In our tests on 14 insulators without moments, half of 62 measured slopes, all under 10 cm⁻¹ per GPa, were met within 0.4, and nine in ten within 1.1."}, "notes": ["A Grüneisen parameter is −d ln ν/d ln V, and a slope is that times the frequency over the bulk modulus, both at zero pressure and 0 K.", "In our tests, two codes' Grüneisen parameters differed by up to 0.15 for lines above 170 cm⁻¹, and mostly by up to 0.4 for those from 90 to 150, and none under 90 was compared. For a line near 90 cm⁻¹ that pressure softens fast, they were −5.9 and −4.4.", "Polar modes are taken at their transverse frequencies.", "The remaining notes are on the crystal's structure and ground state.", "The gap in r²SCAN is typically 20 to 30% too narrow, by our tests."], "structure": {"cell": {"a": 9.4}, "sites": [["Ca", "24d", 0, 0.25, 0.25], ["Ge", "4a", 0, 0, 0], ["O", "8c", 0.25, 0.25, 0.25], ["O", "24e", 0.2092, 0, 0]], "relaxed_in": "r²SCAN", "starting_structure": "a calculated one from the Alexandria database"}, "values": {"highest_mode_slope_cm-1_per_GPa": 3.1, "highest_mode_gruneisen_parameter": 0.68, "least_gruneisen_parameter_of_modes_from_50_cm-1": 0.68, "modes": [{"frequency_cm-1": 135, "symmetry": "T2u", "allowed_in": "neither Raman nor infrared", "gruneisen_parameter": 1.5, "slope_cm-1_per_GPa": 1.8, "kinetic_energy_and_motion": "Ca 98%"}, {"frequency_cm-1": 191, "symmetry": "T1u", "allowed_in": "infrared", "gruneisen_parameter": 0.7, "slope_cm-1_per_GPa": 1.1, "kinetic_energy_and_motion": "Ge 50%, Ca 42%"}, {"frequency_cm-1": 193, "symmetry": "T2u", "allowed_in": "neither Raman nor infrared", "gruneisen_parameter": 1.47, "slope_cm-1_per_GPa": 2.5, "kinetic_energy_and_motion": "Ca 92%"}, {"frequency_cm-1": 214, "symmetry": "Eu", "allowed_in": "neither Raman nor infrared", "gruneisen_parameter": 1.9, "slope_cm-1_per_GPa": 3.5, "kinetic_energy_and_motion": "Ca 100%"}, {"frequency_cm-1": 274, "symmetry": "T1u", "allowed_in": "infrared", "gruneisen_parameter": 1.45, "slope_cm-1_per_GPa": 3.4, "kinetic_energy_and_motion": "Ca 66%, O 32%"}, {"frequency_cm-1": 310, "symmetry": "T1u", "allowed_in": "infrared", "gruneisen_parameter": 1.76, "slope_cm-1_per_GPa": 4.7, "kinetic_energy_and_motion": "Ca 78%, O 22%"}, {"frequency_cm-1": 312, "symmetry": "Eg", "allowed_in": "Raman", "gruneisen_parameter": 1.01, "slope_cm-1_per_GPa": 2.7, "kinetic_energy_and_motion": "O 100%; stretches Ge–O antisymmetrically"}, {"frequency_cm-1": 327, "symmetry": "T1g", "allowed_in": "neither Raman nor infrared", "gruneisen_parameter": 2.13, "slope_cm-1_per_GPa": 6.0, "kinetic_energy_and_motion": "O 100%; turns GeO₆ groups"}, {"frequency_cm-1": 358, "symmetry": "T1u", "allowed_in": "infrared", "gruneisen_parameter": 2.02, "slope_cm-1_per_GPa": 6.3, "kinetic_energy_and_motion": "O 79%, Ca 20%"}, {"frequency_cm-1": 367, "symmetry": "T2u", "allowed_in": "neither Raman nor infrared", "gruneisen_parameter": 1.96, "slope_cm-1_per_GPa": 6.2, "kinetic_energy_and_motion": "O 90%; bends GeO₆ groups"}, {"frequency_cm-1": 377, "symmetry": "T2g", "allowed_in": "Raman", "gruneisen_parameter": 1.6, "slope_cm-1_per_GPa": 5.2, "kinetic_energy_and_motion": "O 100%"}, {"frequency_cm-1": 395, "symmetry": "T1u", "allowed_in": "infrared", "gruneisen_parameter": 0.84, "slope_cm-1_per_GPa": 2.9, "kinetic_energy_and_motion": "Ca 38%, O 33%, Ge 29%; stretches Ge–O antisymmetrically"}, {"frequency_cm-1": 407, "symmetry": "A2u", "allowed_in": "neither Raman nor infrared", "gruneisen_parameter": 0.97, "slope_cm-1_per_GPa": 3.4, "kinetic_energy_and_motion": "Ca 100%"}, {"frequency_cm-1": 468, "symmetry": "T1u", "allowed_in": "infrared", "gruneisen_parameter": 0.82, "slope_cm-1_per_GPa": 3.3, "kinetic_energy_and_motion": "O 96%; bends GeO₆ groups"}, {"frequency_cm-1": 524, "symmetry": "T2g", "allowed_in": "Raman", "gruneisen_parameter": 1.07, "slope_cm-1_per_GPa": 4.9, "kinetic_energy_and_motion": "O 100%; bends GeO₆ groups"}, {"frequency_cm-1": 535, "symmetry": "A1g", "allowed_in": "Raman", "gruneisen_parameter": 0.68, "slope_cm-1_per_GPa": 3.1, "kinetic_energy_and_motion": "O 100%; stretches Ge–O symmetrically"}], "bulk_modulus_GPa": 116}, "ground_state": {"method": "r²SCAN", "program": "dft", "energy_above_hull_meV_per_atom": 71, "magnetic_order": "none"}, "notes_on_the_results": {"notes": ["A separate calculation of its harmonic spectrum, by frozen waves, found no imaginary mode at its own wavevectors."]}, "run_times": {"this_property": ["r²SCAN relaxation in a fixed cell, 3 runs (15 atoms, 6×6×6 k-mesh): from 7 s (1 step) to 9 s (3 steps) on 16 vCPUs (AMD EPYC), summing to 23 s.", "r²SCAN DFPT Γ-point phonons with their ground state, 3 runs (15 atoms, 4×4×4 k-mesh): 18 to 23 s each on 16 vCPUs (AMD EPYC), summing to 62 s.", "Together these used 23 vCPU-minutes."]}}